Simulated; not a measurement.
{"formula": "AgZn3F8", "space_group": "Cm", "property": "relaxed structure and formation energy", "method": {"name": "r²SCAN", "program": "dft", "known_error": "On oxides and halides in our tests, it missed measured formation enthalpies by 0.07 eV per atom and volumes by 1% on average. Its competing phases and elements may have used any of our builds. Put on one zero, their energies agreed within 0.13 meV per atom in nine of ten, but about one magnetic run in fifty ended in another state."}, "notes": ["DFT took every step of the relaxation. No distortion of lower symmetry was looked for, except any that an order of spins or orbitals brings, so the crystal may be unstable against one.", "The hull is built from a list of measured and predicted phases of these elements, in the same method. Most of those were relaxed by a learned potential and then loosely by DFT, which in a few left the potential's cell as it was.", "In our tests the cohesive energies of 22 transition metals missed by 0.4 eV per atom on average, and a compound carries its elements' errors in proportion.", "A label such as Zn1 counts that element's sites, in the structure's order.", "The formation energy is relative to fcc Ag, hcp Zn and F₂ molecules.", "Our list of phases has no other structure of this formula, so none was compared.", "r²SCAN can choose the wrong magnetic order, or give one to a crystal that really has none."], "caution": "Some of these results are doubtful; see the notes after them.", "values": {"formation_energy_eV_per_atom": -2.181, "energy_above_hull_meV_per_atom": 94, "cohesive_energy_eV_per_atom": 3.37, "band_gap_eV": 0.68, "gap_is_direct": false, "least_direct_gap_eV": 0.88, "density_g_per_cm3": 4.74, "volume_Å3_per_atom": 13.31, "magnetic_order": "ferromagnetic", "kind_of_order_is_decided_in_this_method": false, "net_moment_μB_per_formula_unit": 1.0, "dimensions_of_bonding": 3, "is_polar": true, "nearest_neighbours_Å": {"Zn–F": 1.94, "Ag–F": 2.02}, "neighbours": {"Ag": "8 F (2 at 2.02 to 2.12, 5 at 2.43 to 2.56 and 1 at 2.89 Å, the nearest two 170° apart)", "Zn1 and Zn3": "6 F at 1.95 to 2.10 Å [ZnF₆ octahedron, angles 79 to 101°]", "Zn2": "6 F at 1.94 to 2.19 Å", "F1": "1 Zn at 1.97 Å and 1 Ag at 2.02 Å (Zn–F–Ag 114°)", "F2": "2 Zn at 1.94 and 1.98 Å (105° apart) and 1 Ag at 2.50 Å", "F3 and F6": "3 Zn at 1.95 to 2.13 Å", "F4": "2 Zn at 2.05 Å (158° apart) and 2 Ag at 2.56 Å", "F5": "2 Zn at 2.07 and 2.19 Å (101° apart) and 2 Ag at 2.43 Å", "F7": "2 Zn at 2.03 Å and 1 Ag at 2.12 Å", "F8": "3 Zn (2 at 2.03 and 1 at 2.10 Å) and 1 Ag at 2.89 Å"}, "shortest_distances_of_other_pairs_Å": {"Zn–Zn": 3.1, "Ag–Zn": 3.16, "Ag–Ag": 3.99}, "lowest_mixture_of_other_formulas": [{"formula": "ZnF2", "space_group": "P4_2/mnm", "share_of_atoms": 0.75, "formation_energy_eV_per_atom": -2.591, "structure_is_from": "the Materials Project"}, {"formula": "AgF2", "space_group": "Pbca", "share_of_atoms": 0.25, "formation_energy_eV_per_atom": -1.328, "structure_is_from": "the Materials Project"}], "energy_above_that_mixture_meV_per_atom": 94}, "structure": {"cell": {"a": 12.468, "b": 3.994, "c": 6.457, "beta": 96.57}, "sites": [["Ag", "2a", 0, 0, 0], ["Zn", "2a", 0.1408, 0, 0.4745], ["Zn", "2a", 0.308, 0, 0.8685], ["Zn", "2a", 0.4462, 0, 0.4643], ["F", "2a", 0.1461, 0, 0.1707], ["F", "2a", 0.1538, 0, 0.783], ["F", "2a", 0.299, 0, 0.5367], ["F", "2a", 0.4052, 0, 0.1474], ["F", "2a", 0.4733, 0, 0.7868], ["F", "2a", 0.6087, 0, 0.4561], ["F", "2a", 0.8359, 0, 0.8728], ["F", "2a", 0.9716, 0, 0.4378]], "relaxed_in": "r²SCAN", "before_relaxation": {"source": "a calculated one from the Alexandria database", "space_group": "Cm", "cell": {"a": 12.853, "b": 4.073, "c": 6.597, "beta": 97.54}, "sites": [["Ag", "2a", 0, 0, 0], ["Zn", "2a", 0.1407, 0, 0.4794], ["Zn", "2a", 0.3119, 0, 0.8664], ["Zn", "2a", 0.4453, 0, 0.4648], ["F", "2a", 0.1433, 0, 0.1775], ["F", "2a", 0.1594, 0, 0.7866], ["F", "2a", 0.2991, 0, 0.535], ["F", "2a", 0.4051, 0, 0.1491], ["F", "2a", 0.4728, 0, 0.7898], ["F", "2a", 0.6068, 0, 0.4624], ["F", "2a", 0.8383, 0, 0.8717], ["F", "2a", 0.9731, 0, 0.4464]]}}, "notes_on_the_results": {"notes": ["The lowest orders that were compared lie within 1 meV per magnetic atom of each other, so in this method the crystal would order only below about 10 K, if at all, unless other pairs of spins couple more strongly.", "Through its 8 F, Ag shares faces with 2 Zn, edges with 2 Ag and 3 Zn, and corners with 4 Zn. Through its 6 F, Zn1 shares edges with 1 Ag and 3 Zn, and corners with 1 Ag and 3 Zn (Zn–F–Zn 154 to 157°). Through its 6 F, Zn2 shares faces with 2 Ag, edges with 2 Zn, and corners with 1 Ag and 3 Zn (Zn–F–Zn 158 to 160°). Through its 6 F, Zn3 shares edges with 2 Ag and 3 Zn, and corners with 2 Ag and 4 Zn (Zn–F–Zn 154 to 159°).", "The magnetic order is undecided, since the lowest states are too close to rank with confidence.", "The gap depends on the order: in r²SCAN and on the same k-points, another state, with opposed spins and no net moment, has a gap that is 0.05 eV wider.", "The band gap runs from the top of the valence bands at a point near k = (0, 0.46, 0.5) in the majority spin to the bottom of the conduction bands at the zone-boundary point k = (1, 0, 0) in the other. The least direct gap within one spin lies at a point near k = (0, 0.45, 0.5). Here k is in the reciprocal axes of the conventional cell.", "Without a U, the gap in r²SCAN of a compound with moments on an open d shell can be several times too narrow."]}, "run_times": {"relaxation_and_ground_state": ["The learned potential PET-MAD, first guess at the structure, which DFT may not use (12 atoms): 16 s on 4 vCPUs (AMD EPYC).", "r²SCAN single point, 6 runs (12 atoms): from 12 s (128 k-points, light settings) to 21 s (128 k-points, spin-polarised, light settings) on 4 vCPUs (AMD EPYC), summing to 1.7 min.", "r²SCAN single point, 20 runs (spin-polarised): from 10 s (24 atoms, 64 k-points, light settings) to 35 s (24 atoms, 144 k-points) on 16 vCPUs (AMD EPYC), summing to 5.6 min.", "r²SCAN relaxation, 3 runs (12 atoms, spin-polarised): from 12 s (60 k-points, 5 steps) to 24 s (128 k-points, 8 steps) on 16 vCPUs (AMD EPYC), summing to 58 s.", "r²SCAN single point with band energies, 2 runs (12 atoms, 288 k-points, spin-polarised): 20 s (bands at 23 k-points) and 38 s (bands at 234 k-points) on 16 vCPUs (AMD EPYC).", "Together these used 2.1 vCPU-hours."]}}